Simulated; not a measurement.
{"material": "amorphous Sc₀.₇Tb₀.₃O₁.₅ on SiGe", "family": "amorphous insulators on silicon, germanium and other cubic channels", "design": {"channel": "SiGe", "host": "Sc", "guest": "Tb", "share": 0.3, "nitrogen": 0}, "what": "one periodic stack of amorphous Sc₀.₇Tb₀.₃O₁.₅ and SiGe(001), with two interfaces", "formula": "Sc35Tb15Ge44O91Si44", "method": "A stack is periodic, with two abrupt interfaces on SiGe(001), and has no native oxide, interlayer, hydrogen or fixed charge. The insulator has just enough extra anions to take the electrons of the faces' cut bonds. The channel is an unstrained, ordered cell of eight atoms, and not a random alloy. The insulator was melted and quenched between the faces by the learned potential PET-MAD, with every mass set to 25 u, under restraints that keep the channel whole, its back bonds free of anions, the anions apart and the film unpolarised. Then r²SCAN relaxed it for up to about eight steps at one k-point, with the channel's inner planes held, and lined up the two sides by the potentials at their atoms. The insulator's edges are medians over 6 cells of the glass alone, which PET-MAD quenched and r²SCAN relaxed. They are from PBE0 with 1/ε∞ of exact exchange, in one snapshot of PET-MAD's zero-point and 300 K vibrations. The channel's edges are HSE06's at r²SCAN's lattice, with the valence edge raised as spin–orbit coupling raises r²SCAN's. The code is our DFT code, but for the channel's lattice and spin–orbit shift and the glass's ε∞, which are VASP's.", "check_against_measurements": {"summary": "This method failed its check, against internal photoemission from one group on 12 channels and photoemission from seven groups on silicon. Between channels, a change in the insulator's conduction edge over the channel's valence edge was 0.68 eV off (root mean square), where 0.5 was allowed and predicting no change gives 0.70. A change of insulator was 0.69 eV off for electrons, against 0.64, and 0.87 for holes, against 0.92. Without silica, both were about twice as far off as predicting no change. Against internal photoemission, the conduction edges of insulators other than silica lay 0.5 eV too low on silicon, on average, and 0.5 eV too high on germanium. Barriers for holes were 0.7 eV too high on average, and Al₂O₃'s and HfO₂'s on silicon 0.9 to 2.3 eV too high. Nine of the alloy channels weren't compared, SiGe among them. The channel's gap, which the barrier for electrons subtracts, is unchecked, as are the density, the permittivity and the bonds.", "properties": {}}, "known_limit": "Where our DFT code holds a lanthanide's 4f shell in the core, it uses pslibrary's PAW files with an added f projector. That projector was set by agreement with VASP, so a repeat in VASP isn't wholly independent.", "caveats": ["The potential feels no long-range field, and it sets where the ions near the interface end up, and so the interface's dipole. Melting eight pairs again in r²SCAN moved their mean barriers by up to 0.7 eV, and the standard errors leave that out.", "A stack has a gap if r²SCAN gives it over 0.3 eV at its one k-point. The others are averaged in, and the mean is unsound if they are the majority.", "The learned potential treated Tb as Y. DFT has Tb with its 4f shell in the core, so the edges leave out any 4f levels.", "By our own rule, a cell is partly crystallised if its cations' strongest Bragg peak is over half a perfect crystal's. Glassy ones have 0.15 to 0.4 of it, and some lie between.", "The hybrid's gaps of these glasses can miss those of real films by about 2 eV either way. Silica's is 9.9 eV against a measured 8.9 (Afanas'ev and Stesmans, 2000)."], "this_stack": {"electron_barrier_ev": 2.722, "hole_barrier_ev": 2.131, "r2scan_gap_at_one_k_point_ev": 0.056}, "mean_of_all_stacks": {"electron_barrier_ev": 2.136, "hole_barrier_ev": 2.717, "percent_with_a_gap": 80.0}, "partly_crystallised": false, "strongest_bragg_peak_of_the_cations": 0.335, "mean_atom_of_the_channel_faces": {"bonds_to_insulator_anions": 1.938, "bonds_to_insulator_cations": 0.0, "bonds_along_the_face": 0.0, "share_with_under_four_bonds": 0.062}, "largest_force_left_ev_angstrom": 0.102, "quench_ps": 13.8, "structure_from_learned_potential": {"lattice_angstrom": [[11.106, 0.0, 0.0], [0.0, 11.106, 0.0], [0.0, 0.0, 31.505]], "sites_fractional": [["Si", 0.0013, 0.9733, 0.4469], ["Ge", 0.2596, 0.2728, 0.4377], ["Si", 0.0323, 0.5154, 0.4442], ["Ge", 0.2411, 0.7323, 0.4458], ["Si", 0.5096, 0.023, 0.4402], ["Ge", 0.741, 0.2335, 0.4415], ["Si", 0.4934, 0.4686, 0.4446], ["Ge", 0.7839, 0.7687, 0.4421], ["Si", 0.1222, 0.3837, 0.3949], ["Ge", 0.3801, 0.129, 0.3943], ["Si", 0.1259, 0.8687, 0.3986], ["Ge", 0.3897, 0.6216, 0.402], ["Si", 0.6264, 0.374, 0.397], ["Ge", 0.894, 0.1192, 0.401], ["Si", 0.6228, 0.8753, 0.4009], ["Ge", 0.8917, 0.6228, 0.3985], ["Si", 0.0034, 0.2502, 0.3537], ["Ge", 0.2463, 0.9994, 0.354], ["Si", 0.0066, 0.7497, 0.3525], ["Ge", 0.2542, 0.5073, 0.3535], ["Si", 0.5057, 0.2531, 0.3516], ["Ge", 0.7506, 0.0019, 0.3555], ["Si", 0.5058, 0.7496, 0.3552], ["Ge", 0.7517, 0.5038, 0.3546], ["Si", 0.1223, 0.125, 0.3085], ["Ge", 0.3778, 0.375, 0.3085], ["Si", 0.1223, 0.625, 0.3085], ["Ge", 0.3778, 0.875, 0.3085], ["Si", 0.6223, 0.125, 0.3085], ["Ge", 0.8778, 0.375, 0.3085], ["Si", 0.6223, 0.625, 0.3085], ["Ge", 0.8778, 0.875, 0.3085], ["Si", 0.0027, 0.0, 0.2644], ["Ge", 0.2472, 0.25, 0.2644], ["Si", 0.0027, 0.5, 0.2644], ["Ge", 0.2472, 0.75, 0.2644], ["Si", 0.5027, 0.0, 0.2644], ["Ge", 0.7472, 0.25, 0.2644], ["Si", 0.5027, 0.5, 0.2644], ["Ge", 0.7472, 0.75, 0.2644], ["Si", 0.1223, 0.375, 0.2203], ["Ge", 0.3778, 0.125, 0.2203], ["Si", 0.1223, 0.875, 0.2203], ["Ge", 0.3778, 0.625, 0.2203], ["Si", 0.6223, 0.375, 0.2203], ["Ge", 0.8778, 0.125, 0.2203], ["Si", 0.6223, 0.875, 0.2203], ["Ge", 0.8778, 0.625, 0.2203], ["Si", 0.0027, 0.25, 0.1763], ["Ge", 0.2472, 0.0, 0.1763], ["Si", 0.0027, 0.75, 0.1763], ["Ge", 0.2472, 0.5, 0.1763], ["Si", 0.5027, 0.25, 0.1763], ["Ge", 0.7472, 0.0, 0.1763], ["Si", 0.5027, 0.75, 0.1763], ["Ge", 0.7472, 0.5, 0.1763], ["Si", 0.1223, 0.125, 0.1322], ["Ge", 0.3778, 0.375, 0.1322], ["Si", 0.1223, 0.625, 0.1322], ["Ge", 0.3778, 0.875, 0.1322], ["Si", 0.6223, 0.125, 0.1322], ["Ge", 0.8778, 0.375, 0.1322], ["Si", 0.6223, 0.625, 0.1322], ["Ge", 0.8778, 0.875, 0.1322], ["Si", 0.005, 0.0003, 0.0917], ["Ge", 0.2498, 0.2486, 0.087], ["Si", 0.9999, 0.5053, 0.087], ["Ge", 0.2475, 0.7504, 0.0861], ["Si", 0.5003, 0.0016, 0.0861], ["Ge", 0.7422, 0.254, 0.0876], ["Si", 0.5013, 0.5014, 0.0881], ["Ge", 0.7495, 0.7448, 0.0863], ["Si", 0.1174, 0.3749, 0.0459], ["Ge", 0.3867, 0.135, 0.0392], ["Si", 0.124, 0.8892, 0.0453], ["Ge", 0.3725, 0.6161, 0.0426], ["Si", 0.6255, 0.3884, 0.0422], ["Ge", 0.8818, 0.1242, 0.0507], ["Si", 0.6126, 0.8643, 0.0439], ["Ge", 0.8815, 0.6247, 0.0377], ["Si", 0.9995, 0.2452, 0.0044], ["Ge", 0.2168, 0.0456, 0.9976], ["Si", 0.9995, 0.7809, 0.9991], ["Ge", 0.2555, 0.4721, 0.9965], ["Si", 0.4923, 0.2841, 0.9947], ["Ge", 0.772, 0.9761, 0.0095], ["Si", 0.498, 0.7313, 0.9975], ["Ge", 0.7364, 0.5128, 0.9888], ["O", 0.0825, 0.0116, 0.4866], ["Sc", 0.3701, 0.521, 0.7592], ["Tb", 0.7174, 0.3357, 0.5604], ["Sc", 0.7857, 0.9445, 0.7592], ["O", 0.3857, 0.965, 0.5606], ["O", 0.2363, 0.5929, 0.7266], ["O", 0.5023, 0.7282, 0.8629], ["O", 0.3016, 0.3546, 0.7551], ["Sc", 0.5457, 0.7927, 0.7586], ["Sc", 0.2721, 0.9099, 0.6063], ["O", 0.2139, 0.2577, 0.4924], ["O", 0.7965, 0.2779, 0.6214], ["O", 0.6241, 0.9068, 0.5128], ["O", 0.9219, 0.3191, 0.7058], ["O", 0.0864, 0.7647, 0.9589], ["Sc", 0.9378, 0.1938, 0.7514], ["O", 0.8321, 0.2891, 0.7925], ["O", 0.853, 0.6417, 0.6626], ["O", 0.6078, 0.6488, 0.9774], ["O", 0.3396, 0.2239, 0.5681], ["O", 0.4408, 0.4613, 0.7003], ["O", 0.5601, 0.2478, 0.9519], ["O", 0.6149, 0.1661, 0.5519], ["O", 0.2161, 0.6933, 0.8845], ["Tb", 0.4882, 0.121, 0.6003], ["O", 0.542, 0.4833, 0.4919], ["Sc", 0.0328, 0.707, 0.8654], ["O", 0.0572, 0.1434, 0.6611], ["O", 0.4064, 0.7881, 0.9636], ["Sc", 0.3266, 0.7585, 0.8383], ["O", 0.6063, 0.9689, 0.7349], ["O", 0.0819, 0.2918, 0.5884], ["Sc", 0.2818, 0.9481, 0.7624], ["O", 0.3682, 0.8282, 0.7237], ["Tb", 0.6955, 0.1944, 0.6768], ["O", 0.411, 0.9902, 0.4764], ["Sc", 0.5166, 0.5522, 0.8376], ["O", 0.36, 0.1204, 0.7512], ["O", 0.3348, 0.5781, 0.8194], ["O", 0.8846, 0.869, 0.9843], ["O", 0.6884, 0.5749, 0.8536], ["O", 0.2619, 0.2797, 0.8569], ["O", 0.9058, 0.3055, 0.9726], ["O", 0.8428, 0.081, 0.7125], ["O", 0.5324, 0.4072, 0.5716], ["O", 0.1036, 0.9584, 0.7409], ["Sc", 0.9668, 0.4433, 0.7979], ["Tb", 0.6674, 0.6879, 0.9076], ["O", 0.2667, 0.3074, 0.6657], ["O", 0.335, 0.9056, 0.8795], ["O", 0.2622, 0.5823, 0.6251], ["Sc", 0.6805, 0.3863, 0.7715], ["O", 0.7793, 0.247, 0.496], ["O", 0.2052, 0.4993, 0.9461], ["O", 0.703, 0.4406, 0.7092], ["O", 0.1998, 0.0594, 0.8193], ["Sc", 0.279, 0.081, 0.8785], ["Tb", 0.2444, 0.481, 0.8786], ["Sc", 0.1208, 0.3928, 0.5394], ["O", 0.984, 0.456, 0.4882], ["O", 0.0448, 0.8947, 0.8749], ["O", 0.335, 0.0497, 0.6438], ["O", 0.1969, 0.8124, 0.797], ["Sc", 0.2521, 0.8207, 0.93], ["Tb", 0.1432, 0.4111, 0.7116], ["O", 0.923, 0.7472, 0.5632], ["Tb", 0.8706, 0.9252, 0.9117], ["Sc", 0.2643, 0.6452, 0.562], ["Sc", 0.4532, 0.8443, 0.5209], ["Sc", 0.237, 0.2312, 0.797], ["Sc", 0.7616, 0.8197, 0.543], ["O", 0.8435, 0.982, 0.5479], ["O", 0.0493, 0.5238, 0.8455], ["O", 0.3861, 0.3672, 0.4552], ["Sc", 0.8755, 0.5031, 0.7024], ["O", 0.4445, 0.687, 0.5541], ["O", 0.8619, 0.7213, 0.8856], ["O", 0.2421, 0.0059, 0.9441], ["O", 0.6611, 0.0487, 0.8166], ["O", 0.9647, 0.7618, 0.8062], ["O", 0.1489, 0.0342, 0.5795], ["Sc", 0.9059, 0.5922, 0.5299], ["O", 0.3832, 0.8036, 0.6367], ["O", 0.7785, 0.6963, 0.4925], ["O", 0.868, 0.1108, 0.89], ["O", 0.8086, 0.5253, 0.7804], ["O", 0.8821, 0.8932, 0.4598], ["O", 0.533, 0.6085, 0.7638], ["Sc", 0.4128, 0.2716, 0.7093], ["Sc", 0.0542, 0.9416, 0.8143], ["Sc", 0.2886, 0.6983, 0.6752], ["O", 0.5893, 0.2308, 0.7389], ["O", 0.8857, 0.8472, 0.7189], ["O", 0.1287, 0.6184, 0.4595], ["Sc", 0.9663, 0.297, 0.6399], ["O", 0.1003, 0.1538, 0.9848], ["O", 0.0207, 0.4697, 0.6572], ["Tb", 0.0724, 0.7339, 0.7445], ["O", 0.4432, 0.9071, 0.7987], ["O", 0.1557, 0.7862, 0.5829], ["O", 0.7489, 0.0479, 0.9616], ["O", 0.5474, 0.5641, 0.6346], ["Sc", 0.5869, 0.5703, 0.6952], ["O", 0.0141, 0.5376, 0.7448], ["O", 0.0638, 0.5501, 0.5617], ["O", 0.5362, 0.3806, 0.8103], ["O", 0.6242, 0.0287, 0.6446], ["O", 0.0778, 0.2974, 0.7749], ["O", 0.1242, 0.7638, 0.676], ["O", 0.9403, 0.9017, 0.6326], ["Tb", 0.7585, 0.2254, 0.9348], ["Tb", 0.4844, 0.9216, 0.676], ["Sc", 0.4151, 0.3622, 0.5263], ["O", 0.6227, 0.1125, 0.4557], ["Sc", 0.5092, 0.2955, 0.8697], ["O", 0.7684, 0.5242, 0.5596], ["Sc", 0.5958, 0.6047, 0.5774], ["O", 0.7021, 0.8041, 0.7911], ["O", 0.2894, 0.7695, 0.4971], ["O", 0.6064, 0.7573, 0.6958], ["Sc", 0.9947, 0.9786, 0.688], ["Tb", 0.0309, 0.6529, 0.6239], ["O", 0.9085, 0.0468, 0.7965], ["O", 0.6771, 0.763, 0.5935], ["Tb", 0.4021, 0.4291, 0.6279], ["O", 0.5112, 0.2576, 0.6528], ["Sc", 0.7906, 0.1564, 0.8369], ["Sc", 0.7132, 0.0688, 0.5158], ["Tb", 0.5379, 0.9358, 0.8619], ["Sc", 0.5327, 0.0855, 0.774], ["Tb", 0.7674, 0.8115, 0.6553], ["Sc", 0.0014, 0.9163, 0.5738], ["O", 0.4463, 0.4574, 0.8863], ["O", 0.6818, 0.8777, 0.9025], ["O", 0.2869, 0.4671, 0.5446], ["O", 0.4477, 0.1201, 0.8646], ["Sc", 0.7978, 0.6749, 0.8171], ["O", 0.6852, 0.2671, 0.8728], ["Sc", 0.2013, 0.1773, 0.6229], ["Tb", 0.2489, 0.0749, 0.5204], ["O", 0.3731, 0.3633, 0.9866]]}, "structure_after_r2scan": {"lattice_angstrom": [[11.106, 0.0, 0.0], [0.0, 11.106, 0.0], [0.0, 0.0, 31.505]], "sites_fractional": [["Si", 0.9948, 0.971, 0.4448], ["Ge", 0.2555, 0.2706, 0.437], ["Si", 0.0283, 0.5145, 0.4421], ["Ge", 0.2355, 0.7316, 0.4435], ["Si", 0.5048, 0.0189, 0.4396], ["Ge", 0.736, 0.2284, 0.4407], ["Si", 0.4907, 0.4621, 0.445], ["Ge", 0.7779, 0.7665, 0.4402], ["Si", 0.1199, 0.3807, 0.3941], ["Ge", 0.3753, 0.1271, 0.3941], ["Si", 0.1229, 0.8678, 0.3969], ["Ge", 0.3877, 0.6187, 0.402], ["Si", 0.624, 0.3711, 0.3965], ["Ge", 0.8895, 0.119, 0.3998], ["Si", 0.6184, 0.872, 0.4001], ["Ge", 0.8865, 0.6215, 0.3972], ["Si", 0.001, 0.2488, 0.3531], ["Ge", 0.2444, 0.9976, 0.3531], ["Si", 0.0038, 0.7478, 0.3521], ["Ge", 0.2527, 0.505, 0.3536], ["Si", 0.5024, 0.251, 0.3517], ["Ge", 0.7477, 0.9995, 0.3553], ["Si", 0.5028, 0.747, 0.3547], ["Ge", 0.7492, 0.5008, 0.3539], ["Si", 0.1223, 0.125, 0.3085], ["Ge", 0.3778, 0.375, 0.3085], ["Si", 0.1223, 0.625, 0.3085], ["Ge", 0.3778, 0.875, 0.3085], ["Si", 0.6223, 0.125, 0.3085], ["Ge", 0.8778, 0.375, 0.3085], ["Si", 0.6223, 0.625, 0.3085], ["Ge", 0.8778, 0.875, 0.3085], ["Si", 0.0027, 0.0, 0.2644], ["Ge", 0.2472, 0.25, 0.2644], ["Si", 0.0027, 0.5, 0.2644], ["Ge", 0.2472, 0.75, 0.2644], ["Si", 0.5027, 0.0, 0.2644], ["Ge", 0.7472, 0.25, 0.2644], ["Si", 0.5027, 0.5, 0.2644], ["Ge", 0.7472, 0.75, 0.2644], ["Si", 0.1223, 0.375, 0.2203], ["Ge", 0.3778, 0.125, 0.2203], ["Si", 0.1223, 0.875, 0.2203], ["Ge", 0.3778, 0.625, 0.2203], ["Si", 0.6223, 0.375, 0.2203], ["Ge", 0.8778, 0.125, 0.2203], ["Si", 0.6223, 0.875, 0.2203], ["Ge", 0.8778, 0.625, 0.2203], ["Si", 0.0027, 0.25, 0.1763], ["Ge", 0.2472, 0.0, 0.1763], ["Si", 0.0027, 0.75, 0.1763], ["Ge", 0.2472, 0.5, 0.1763], ["Si", 0.5027, 0.25, 0.1763], ["Ge", 0.7472, 0.0, 0.1763], ["Si", 0.5027, 0.75, 0.1763], ["Ge", 0.7472, 0.5, 0.1763], ["Si", 0.1223, 0.125, 0.1322], ["Ge", 0.3778, 0.375, 0.1322], ["Si", 0.1223, 0.625, 0.1322], ["Ge", 0.3778, 0.875, 0.1322], ["Si", 0.6223, 0.125, 0.1322], ["Ge", 0.8778, 0.375, 0.1322], ["Si", 0.6223, 0.625, 0.1322], ["Ge", 0.8778, 0.875, 0.1322], ["Si", 0.0016, 0.0035, 0.0918], ["Ge", 0.2492, 0.2493, 0.0869], ["Si", 0.9981, 0.5065, 0.0873], ["Ge", 0.2444, 0.753, 0.0869], ["Si", 0.4975, 0.0039, 0.0863], ["Ge", 0.7401, 0.2565, 0.0879], ["Si", 0.4979, 0.5034, 0.0885], ["Ge", 0.7458, 0.7477, 0.0866], ["Si", 0.116, 0.3758, 0.0462], ["Ge", 0.3848, 0.1349, 0.0379], ["Si", 0.1199, 0.8897, 0.0457], ["Ge", 0.3673, 0.618, 0.0431], ["Si", 0.6219, 0.389, 0.0427], ["Ge", 0.8788, 0.1274, 0.05], ["Si", 0.6093, 0.8677, 0.0437], ["Ge", 0.8794, 0.6281, 0.0386], ["Si", 0.0005, 0.2459, 0.0039], ["Ge", 0.2138, 0.042, 0.9983], ["Si", 0.9935, 0.784, 0.9998], ["Ge", 0.2526, 0.4719, 0.9967], ["Si", 0.4898, 0.2867, 0.9947], ["Ge", 0.7675, 0.9793, 0.0095], ["Si", 0.4939, 0.7332, 0.9989], ["Ge", 0.7297, 0.5195, 0.9916], ["O", 0.0745, 0.0084, 0.4846], ["Sc", 0.3545, 0.5121, 0.7602], ["Tb", 0.7033, 0.3316, 0.5574], ["Sc", 0.7769, 0.9293, 0.7573], ["O", 0.3781, 0.956, 0.5603], ["O", 0.2186, 0.5834, 0.7273], ["O", 0.4843, 0.7259, 0.8629], ["O", 0.2899, 0.3443, 0.7551], ["Sc", 0.5317, 0.7871, 0.7598], ["Sc", 0.2627, 0.9002, 0.6054], ["O", 0.2082, 0.2514, 0.4906], ["O", 0.7817, 0.2662, 0.6168], ["O", 0.6161, 0.8998, 0.5095], ["O", 0.8819, 0.2975, 0.6998], ["O", 0.0775, 0.7657, 0.959], ["Sc", 0.9204, 0.1818, 0.748], ["O", 0.8181, 0.279, 0.7894], ["O", 0.8383, 0.6303, 0.6586], ["O", 0.6056, 0.6488, 0.9802], ["O", 0.3283, 0.2155, 0.5667], ["O", 0.4233, 0.456, 0.7], ["O", 0.5577, 0.2523, 0.9514], ["O", 0.5943, 0.1636, 0.5465], ["O", 0.2003, 0.6887, 0.8846], ["Tb", 0.4814, 0.1125, 0.5999], ["O", 0.5429, 0.4711, 0.4918], ["Sc", 0.0183, 0.7039, 0.865], ["O", 0.0441, 0.1315, 0.6595], ["O", 0.4078, 0.783, 0.9617], ["Sc", 0.3096, 0.753, 0.8383], ["O", 0.5966, 0.9613, 0.7353], ["O", 0.0721, 0.2796, 0.5864], ["Sc", 0.267, 0.9417, 0.7624], ["O", 0.3532, 0.8191, 0.724], ["Tb", 0.6895, 0.1889, 0.6767], ["O", 0.407, 0.9907, 0.4761], ["Sc", 0.4998, 0.5463, 0.8388], ["O", 0.35, 0.109, 0.7477], ["O", 0.3185, 0.5711, 0.82], ["O", 0.8773, 0.8697, 0.9848], ["O", 0.6687, 0.5719, 0.8564], ["O", 0.2253, 0.2732, 0.8558], ["O", 0.9115, 0.3043, 0.9701], ["O", 0.832, 0.0605, 0.7099], ["O", 0.5191, 0.4024, 0.5716], ["O", 0.0886, 0.9547, 0.7408], ["Sc", 0.9493, 0.4344, 0.7966], ["Tb", 0.6471, 0.69, 0.9088], ["O", 0.2553, 0.2965, 0.6649], ["O", 0.315, 0.902, 0.8786], ["O", 0.246, 0.5747, 0.6259], ["Sc", 0.6664, 0.381, 0.7722], ["O", 0.7745, 0.239, 0.4948], ["O", 0.197, 0.5002, 0.947], ["O", 0.6865, 0.4408, 0.7106], ["O", 0.1876, 0.0519, 0.8175], ["Sc", 0.2572, 0.0777, 0.879], ["Tb", 0.2267, 0.4739, 0.8783], ["Sc", 0.1109, 0.3839, 0.5385], ["O", 0.9784, 0.4536, 0.4854], ["O", 0.0305, 0.8913, 0.8735], ["O", 0.324, 0.0412, 0.6422], ["O", 0.1798, 0.8047, 0.7964], ["Sc", 0.2444, 0.8141, 0.9303], ["Tb", 0.1324, 0.4033, 0.7102], ["O", 0.9136, 0.7397, 0.5601], ["Tb", 0.858, 0.9222, 0.9117], ["Sc", 0.2538, 0.6341, 0.5642], ["Sc", 0.4451, 0.838, 0.5201], ["Sc", 0.2153, 0.2244, 0.7962], ["Sc", 0.7516, 0.8121, 0.5415], ["O", 0.8325, 0.9745, 0.5464], ["O", 0.0334, 0.5223, 0.8425], ["O", 0.3807, 0.3647, 0.4543], ["Sc", 0.8591, 0.4884, 0.6971], ["O", 0.4312, 0.68, 0.5526], ["O", 0.8463, 0.7177, 0.8856], ["O", 0.2346, 0.9993, 0.9449], ["O", 0.6369, 0.0521, 0.8192], ["O", 0.9465, 0.759, 0.8058], ["O", 0.1394, 0.0233, 0.5783], ["Sc", 0.8957, 0.5851, 0.5284], ["O", 0.3707, 0.7948, 0.6372], ["O", 0.772, 0.6923, 0.4897], ["O", 0.8587, 0.1078, 0.8885], ["O", 0.7918, 0.5156, 0.786], ["O", 0.8755, 0.891, 0.4561], ["O", 0.5151, 0.6028, 0.764], ["Sc", 0.4019, 0.2623, 0.7093], ["Sc", 0.0388, 0.936, 0.8128], ["Sc", 0.2747, 0.693, 0.6771], ["O", 0.5763, 0.2256, 0.7381], ["O", 0.877, 0.83, 0.7175], ["O", 0.1249, 0.6171, 0.4566], ["Sc", 0.9513, 0.2816, 0.6368], ["O", 0.102, 0.1541, 0.9853], ["O", 0.0056, 0.453, 0.6553], ["Tb", 0.0531, 0.7211, 0.7449], ["O", 0.4282, 0.904, 0.7984], ["O", 0.1454, 0.7765, 0.5814], ["O", 0.7443, 0.0488, 0.961], ["O", 0.5332, 0.56, 0.6348], ["Sc", 0.5686, 0.567, 0.6963], ["O", 0.9896, 0.5242, 0.7412], ["O", 0.0508, 0.5394, 0.5608], ["O", 0.5227, 0.3757, 0.8113], ["O", 0.6148, 0.0196, 0.6437], ["O", 0.0606, 0.2885, 0.7688], ["O", 0.1109, 0.7598, 0.676], ["O", 0.9307, 0.8859, 0.6307], ["Tb", 0.7583, 0.2273, 0.934], ["Tb", 0.4702, 0.918, 0.6771], ["Sc", 0.405, 0.3507, 0.5269], ["O", 0.6202, 0.1067, 0.453], ["Sc", 0.504, 0.2906, 0.8722], ["O", 0.7539, 0.5218, 0.5573], ["Sc", 0.5822, 0.5988, 0.5777], ["O", 0.6884, 0.7966, 0.7915], ["O", 0.2825, 0.776, 0.4937], ["O", 0.5929, 0.7524, 0.6962], ["Sc", 0.9865, 0.9622, 0.6867], ["Tb", 0.0186, 0.6445, 0.6233], ["O", 0.8899, 0.0388, 0.7945], ["O", 0.6641, 0.7576, 0.5914], ["Tb", 0.3899, 0.421, 0.6287], ["O", 0.5001, 0.2499, 0.6522], ["Sc", 0.777, 0.1506, 0.8358], ["Sc", 0.7025, 0.0621, 0.5147], ["Tb", 0.5175, 0.9374, 0.8632], ["Sc", 0.5201, 0.079, 0.7729], ["Tb", 0.753, 0.8033, 0.6543], ["Sc", 0.9916, 0.9068, 0.5726], ["O", 0.4284, 0.4485, 0.8865], ["O", 0.6679, 0.8791, 0.9015], ["O", 0.2763, 0.4588, 0.5437], ["O", 0.4257, 0.1228, 0.8695], ["Sc", 0.7822, 0.6687, 0.82], ["O", 0.6804, 0.268, 0.8721], ["Sc", 0.1899, 0.1671, 0.6226], ["Tb", 0.2422, 0.0674, 0.52], ["O", 0.3718, 0.367, 0.9857]]}, "definitions": "The barrier for holes is the channel's valence edge less the insulator's, and that for electrons is the insulator's conduction edge less the channel's. By our own rule, the glass's valence edge passes over one filled level for every 20 anions, which in oxides usually puts it 0.2 to 0.7 eV under the highest, and with nitrogen can put it further. Its conduction edge passes over up to as many empty levels that are spread over fewer than ten atoms.", "run_times": ["r²SCAN and HSE06 on the channel's crystal in our DFT code (8 atoms): 40 s on 16 vCPUs (AMD EPYC).", "melt, quench and vibrations of the glass with PET-MAD, 6 runs (100 atoms): 2,070 to 2,131 s each on 4 vCPUs (Intel Xeon).", "r²SCAN relaxation of the glass in our DFT code, 6 runs (100 atoms): 109 to 478 s each on 16 vCPUs (AMD EPYC).", "levels of the glass in our DFT code, once with HSE06 and twice with dielectric-dependent PBE0, 6 runs (100 atoms): 231 to 417 s each on 16 vCPUs (AMD EPYC, Intel Xeon).", "melt and quench of the insulator on the channel with PET-MAD, 10 runs (229 atoms): 654 to 1,283 s each on 16 vCPUs (AMD EPYC, Intel Xeon).", "r²SCAN relaxation of the stack in our DFT code, 10 runs (229 atoms): 220 to 817 s each on 16 vCPUs (AMD EPYC, Intel Xeon)."]}